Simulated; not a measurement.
{"formula": "La4NiTe", "space_group": "P2_1/m", "property": "magnetic ground state among collinear orders", "method": {"name": "r²SCAN", "program": "dft", "known_error": "On metals with no moment on V to Ni or in an f shell in our tests, it told rightly whether a magnet has a net moment or is an antiferromagnet in 4 of 7, gave moments to 7 of 18 that have no magnetic order, and made weak magnets' moments several times too large. Its competing phases and elements may have used any of our builds. Put on one zero, their energies agreed within 0.13 meV per atom in nine of ten, but about one magnetic run in fifty ended in another state."}, "notes": ["The moments are spins alone, and a site's is that within a sphere whose radius is about 0.4 of its atom's shortest bond.", "A label such as La1 counts that element's sites, in the structure's order.", "The values with spin–orbit coupling rest on a further run, with no atom moved and the spins started along c. All the others leave it out."], "caution": "Some of these results are doubtful; see the notes after them.", "structure": {"cell": {"a": 6.447, "b": 6.987, "c": 8.895, "beta": 109.29}, "sites": [["La", "2e", 0.0502, 0.25, 0.4259], ["La", "2e", 0.1068, 0.25, 0.8826], ["La", "4f", 0.4743, 0, 0.2919], ["Ni", "2e", 0.7291, 0.25, 0.5601], ["Te", "2e", 0.711, 0.25, 0.0515]], "relaxed_in": "r²SCAN", "starting_structure": "a calculated one from the Alexandria database"}, "values": {"magnetic_order": "antiferromagnetic", "kind_of_order_is_decided_in_this_method": true, "net_moment_μB_per_formula_unit": 0.0, "site_moments_μB": {"La1": [0.07, -0.07], "La2": [0.12, -0.12], "Ni": [0.05, -0.05]}, "with_spin_orbit": {"sizes_of_spin_moments_μB": {"La": {"from": 0.01, "to": 0.12}}, "net_spin_moment_μB_per_formula_unit": 0.0}, "without_it_on_the_same_k_points": {"sizes_of_spin_moments_μB": {"La": {"from": 0.0, "to": 0.18}}, "net_spin_moment_μB_per_formula_unit": 0.22}, "list_of_orders": [{"order": "parallel spins on La2 with La1 opposed", "energy_meV_per_magnetic_atom": -4.1}, {"order": "weak moments", "energy_meV_per_magnetic_atom": 0}, {"order": "no moments", "energy_meV_per_magnetic_atom": 4.4}]}, "ground_state": {"method": "r²SCAN", "program": "dft", "energy_above_hull_meV_per_atom": 78}, "notes_on_the_results": {"notes": ["By their coarse meshes of k-points, the list's energies can be several meV off.", "Spins are opposed in all of the La1–La1 pairs at 3.86 Å and in none of the La1–La2 pairs at 3.96 Å. The spins form alternating (010) layers, 3.5 Å apart. The pairs that Te bridges at over 140° are La–Te–La at 6.99 Å (144°), all parallel. DFT often gives a metal weak moments that the real one lacks, so this one's may not be real.", "This is the lowest state found from 12 collinear starts. The list's distances and energies, per magnetic atom, are from rougher runs with fewer k-points, on the structure relaxed from parallel spins. With the full k-points, and relaxed only where that promised a gain, this state lies 4.5 meV per magnetic atom below the state that is the list's zero. Relaxing this order promised next to no gain, so its structure is the one to which the parallel start relaxed. The atoms that count as magnetic here are half of the La.", "Its states at the Fermi level have no value with spin–orbit coupling, since the ground state and the further runs with it and without it don't all have the same net moment, which may or may not be the coupling's doing."]}}